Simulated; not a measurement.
{"formula": "SmRh2", "space_group": "Fd-3m", "property": "an error bar on a formation energy", "method": {"name": "BEEF-vdW's ensemble, starting from the crystal as relaxed in r²SCAN", "program": "VASP 6.6.1", "settings": {"compare": "elements"}, "run_in": "BEEF-vdW", "as_run": ["Energies in BEEF-vdW, by VASP. Each spread is one standard deviation over its ensemble of functionals, with the structures and densities held.", "The crystal was relaxed again in BEEF-vdW, without spin, as its ground state had no moments, and its volume grew by 3.8%."], "by_quantity": ["formation energy: BEEF-vdW, with its ensemble's spread"], "in_general": "The crystal, its elements and competing phases are relaxed in BEEF-vdW, a trained functional with an ensemble of variants (Wellendorff et al., 2012). Of our 124 nonmagnetic compounds, 65% had a measured enthalpy within one spread. BEEF-vdW's formation enthalpies were 0.18 eV per atom too shallow for insulators, 0.12 for carbides, nitrides and borides, and about right for intermetallics. The spread misses errors that all variants share, as in NiO. VASP gives the energies, their parts, forces and stresses, and ASE makes the ensemble's members from the parts. Our own scripts step the structures to their minima, take differences between phases, and work out the members' spread and shares.", "caveats": ["Our PAW files hold the 4f electrons of Sm in the core, as those of a trivalent ion, so its 4f moments and levels are left out unless a method treats that shell by name."]}, "notes": ["Energies in BEEF-vdW, by VASP. Each spread is one standard deviation over its ensemble of functionals, with the structures and densities held.", "It wasn't set against any competing phase."], "values": {"formation_energy_in_BEEF-vdW_in_eV_per_atom": -0.706, "spread_of_the_formation_energy_over_BEEF-vdW's_ensemble_in_eV_per_atom": 0.086}, "structure": {"origin_choice": 2, "cell": {"a": 7.554}, "sites": [["Sm", "8a", 0.125, 0.125, 0.125], ["Rh", "16d", 0.5, 0.5, 0.5]], "relaxed_in": "r²SCAN", "starting_structure": "a measured one from the Crystallography Open Database"}, "notes_on_the_results": {"notes": ["The crystal was relaxed again in BEEF-vdW, without spin, as its ground state had no moments, and its volume grew by 3.8%.", "Formation energy: −0.706 eV per atom, with a spread of 0.086, from rhombohedral Sm (space group R-3m) and fcc Rh (space group Fm-3m)."], "on_the_method": {"uncertainty_of_the_calculation": {"formation energy": "0.09 eV per atom"}}}, "run_times": {"this_calculation": ["VASP, BEEF-vdW single point, 2 runs (6 atoms): 19 s (4×4×4 k-mesh, light settings) and 50 s (432 k-points) on 16 vCPUs (AMD EPYC).", "The learned potential PET-OMat, finite-difference Hessian to precondition DFT's relaxation (6 atoms): 10 s on 4 vCPUs (AMD EPYC).", "VASP, BEEF-vdW relaxation (6 atoms, 6×6×6 k-mesh, 3 steps): 88 s on 16 vCPUs (AMD EPYC).", "VASP, BEEF-vdW single point with its error ensemble, 3 runs: from 28 s (1 atom, 20×20×20 k-mesh) to 51 s (3 atoms, 1,250 k-points) on 16 vCPUs (AMD EPYC), summing to 2.0 min.", "Together these used 75 vCPU-minutes."]}}